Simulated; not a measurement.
{"formula": "C4H12Br4CuN2", "space_group": "C2/c", "property": "electric field gradients and quadrupole couplings", "method": {"name": "r²SCAN+rVV10", "program": "dft", "known_error": "In our tests on 74 crystals, none a known magnet or with a U, 83 quadrupole couplings lay typically 10% from the measured ones, but small ones can be far off, and in four salts with nearly degenerate d orbitals Fe's Mössbauer splittings were mostly 1.6 to 3 times too large."}, "notes": ["The gradients are for atoms at rest. Vzz is the tensor's principal value of largest size. A coupling is the size of eQVzz/h, for the isotope's tabulated quadrupole moment Q (Stone, IAEA, INDC(NDS)-0833, 2021). A site's number counts its element's sites in the structure's order.", "The gradients are those of the magnetic state, whose order, uneven filling of the orbitals or slight distortion can give a site a gradient or an asymmetry that the structure's symmetry forbids. Where it makes a site's atoms differ, the largest is given. An NQR line leaves out the hyperfine field of that order, which would split it.", "Our tests had no ²H, and no ¹⁴N in a molecule. Where water or a CH₃, NH₃ or NH₄ group turns, a measured coupling is an average, and can be far smaller.", "The remaining notes are on the crystal's structure and ground state.", "r²SCAN binds monovalent Cu in halides too weakly against divalent Cu and the metal, by 0.3 to 0.5 eV for each Cu atom in our tests against measurement. So it makes the real CuCl, CuBr and CuI unstable, and halides with less Cu too stable.", "Without a U, the gap in r²SCAN+rVV10 of a compound with moments on an open d shell can be several times too narrow.", "r²SCAN+rVV10 can choose the wrong magnetic order, or give one to a crystal that really has none."], "caution": "The crystal's structure or ground state is in some doubt; see the notes after the results.", "values": {"sites": {"N": {"Vzz_1e21_V_per_m2": -1.68, "asymmetry": 0.73, "isotope": "14N", "quadrupole_coupling_size_MHz": 0.832, "highest_NQR_line_MHz": 0.776}, "H1": {"Vzz_1e21_V_per_m2": 2.63, "asymmetry": 0.07, "isotope": "2H", "quadrupole_coupling_size_MHz": 0.182, "highest_NQR_line_MHz": 0.139}, "H2": {"Vzz_1e21_V_per_m2": 2.98, "asymmetry": 0.01, "isotope": "2H", "quadrupole_coupling_size_MHz": 0.206, "highest_NQR_line_MHz": 0.155}, "H3": {"Vzz_1e21_V_per_m2": 2.61, "asymmetry": 0.02, "isotope": "2H", "quadrupole_coupling_size_MHz": 0.181, "highest_NQR_line_MHz": 0.136}, "H4": {"Vzz_1e21_V_per_m2": 2.65, "asymmetry": 0.06, "isotope": "2H", "quadrupole_coupling_size_MHz": 0.183, "highest_NQR_line_MHz": 0.14}, "H5": {"Vzz_1e21_V_per_m2": 2.69, "asymmetry": 0.06, "isotope": "2H", "quadrupole_coupling_size_MHz": 0.186, "highest_NQR_line_MHz": 0.142}, "H6": {"Vzz_1e21_V_per_m2": 2.64, "asymmetry": 0.08, "isotope": "2H", "quadrupole_coupling_size_MHz": 0.183, "highest_NQR_line_MHz": 0.141}, "Cu": {"Vzz_1e21_V_per_m2": -15.1, "asymmetry": 0.42, "Vzz_axis": "along b", "isotope": "63Cu", "quadrupole_coupling_size_MHz": 80.5, "highest_NQR_line_MHz": 41.4}, "C1": {"Vzz_1e21_V_per_m2": 3.89, "asymmetry": 0.33}, "C2": {"Vzz_1e21_V_per_m2": 4.08, "asymmetry": 0.39}, "Br1": {"Vzz_1e21_V_per_m2": 28.2, "asymmetry": 0.2, "isotope": "79Br", "quadrupole_coupling_size_MHz": 211, "highest_NQR_line_MHz": 106}, "Br2": {"Vzz_1e21_V_per_m2": 23.4, "asymmetry": 0.37, "isotope": "79Br", "quadrupole_coupling_size_MHz": 175, "highest_NQR_line_MHz": 89.3}}}, "structure": {"cell": {"a": 15.113, "b": 5.719, "c": 13.257, "beta": 94.15}, "sites": [["N", "8f", 0.3278, 0.1407, 0.0468], ["H", "8f", 0.1063, 0.2088, 0.0716], ["H", "8f", 0.1285, 0.4966, -0.0563], ["H", "8f", 0.1485, 0.2288, 0.9039], ["H", "8f", 0.2409, 0.0089, 0.151], ["H", "8f", 0.217, 0.0788, 0.5235], ["H", "8f", 0.1908, 0.5876, 0.61], ["Cu", "4e", 0, -0.0772, 0.25], ["C", "8f", 0.2374, 0.0671, 0.0727], ["C", "8f", 0.173, 0.268, 0.0589], ["Br", "8f", 0.0427, 0.2543, 0.6001], ["Br", "8f", 0.1341, 0.12, 0.313]], "relaxed_in": "r²SCAN+rVV10", "starting_structure": "a measured one from the Crystallography Open Database"}, "ground_state": {"method": "r²SCAN+rVV10", "program": "dft", "energy_above_hull_meV_per_atom": 109, "magnetic_order": "antiferromagnetic"}, "notes_on_the_results": {"notes": ["By Löwdin's projections, Cu's d orbitals hold 9.48 electrons, and dxy + dx²−y² − (dxz + dyz)/2 − dz² is −0.46, with z along the axis of Vzz. These counts move charge from anions to cations, so they compare only between sites with like neighbours, and to about 0.03 electron. A positive imbalance makes Vzz more positive, but uneven p orbitals, which aren't counted, often outweigh it.", "The remaining notes are on the crystal's structure and ground state.", "The crystal's relaxation moved far from the starting structure.", "Its volume ends 18% smaller and its cell's a ends 41% longer than in the measured structure from which it began. The calculation leaves out thermal and zero-point expansion."]}, "run_times": {"this_property": ["r²SCAN+rVV10 single point with electric field gradients (46 atoms, 80 k-points, spin-polarised): 1.9 min on 16 vCPUs (Intel Xeon).", "r²SCAN+rVV10 single point (46 atoms, 80 k-points, spin-polarised): 2.5 min on 16 vCPUs (Intel Xeon).", "Together these used 70 vCPU-minutes."]}}